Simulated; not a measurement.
{"formula": "Zr5As2Te4", "space_group": "R-3m", "property": "relaxed structure and formation energy", "method": {"name": "r²SCAN+rVV10", "program": "dft", "known_error": "On layered crystals in our tests, it missed measured formation enthalpies by 0.08 eV per atom and volumes by 1.9% on average. Its competing phases and elements may have used any of our builds. Put on one zero, their energies agreed within 0.13 meV per atom in nine of ten, but about one magnetic run in fifty ended in another state."}, "notes": ["The values with spin–orbit coupling rest on a further run, with no atom moved. All the others leave it out.", "The hull is built from a list of measured and predicted phases of these elements, in the same method. Most of those were relaxed by a learned potential and then loosely by DFT, which in a few left the potential's cell as it was.", "In our tests the cohesive energies of 22 transition metals missed by 0.4 eV per atom on average, and a compound carries its elements' errors in proportion.", "The states at the Fermi level are averaged over about 0.1 eV.", "A label such as Zr1 counts that element's sites, in the structure's order.", "The formation energy is relative to ω-Zr (lower in r²SCAN+rVV10 than its usual form), grey As and trigonal Te.", "Our list of phases has no other structure of this formula, so none was compared."], "structure": {"cell": {"a": 3.878, "c": 61.804}, "sites": [["Zr", "3a", 0, 0, 0], ["Zr", "6c", 0, 0, 0.0626], ["Zr", "6c", 0, 0, 0.4437], ["As", "6c", 0, 0, 0.2473], ["Te", "6c", 0, 0, 0.1403], ["Te", "6c", 0, 0, 0.3637]], "relaxed_in": "r²SCAN+rVV10", "before_relaxation": {"source": "a calculated one, made by putting other elements into a structure from the Materials Project or the Crystallography Open Database and relaxing it with the learned potential PET-OMat", "space_group": "R-3m", "cell": {"a": 3.917, "c": 63.485}, "sites": [["Zr", "3a", 0, 0, 0], ["Zr", "6c", 0, 0, 0.0607], ["Zr", "6c", 0, 0, 0.4402], ["As", "6c", 0, 0, 0.2499], ["Te", "6c", 0, 0, 0.1359], ["Te", "6c", 0, 0, 0.3628]]}}, "values": {"formation_energy_eV_per_atom": -1.168, "energy_above_hull_meV_per_atom": 12, "cohesive_energy_eV_per_atom": 5.35, "band_gap_eV": 0.0, "states_at_fermi_level_per_eV_per_atom": 0.28, "unenhanced_sommerfeld_coefficient_mJ_per_K2_per_mol_of_atoms": 0.67, "density_g_per_cm3": 6.91, "volume_Å3_per_atom": 24.39, "magnetic_order": "none", "formation_energy_with_spin_orbit_eV_per_atom": -1.164, "band_gap_with_spin_orbit_eV": 0.0, "states_at_fermi_level_with_spin_orbit_per_eV_per_atom": 0.28, "dimensions_of_bonding": 2, "is_polar": false, "nearest_neighbours_Å": {"Zr–As": 2.67, "Zr–Te": 2.9}, "neighbours": {"Zr1": "6 Te at 2.92 Å [ZrTe₆ octahedron, angles 83 to 97°]", "Zr2": "3 As at 2.67 Å and 3 Te at 3.00 Å [ZrAs₃Te₃ octahedron, angles 81 to 93°]", "Zr3": "3 As at 2.70 Å and 3 Te at 2.90 Å [ZrAs₃Te₃ octahedron, angles 84 to 92°]", "As": "6 Zr (3 at 2.67 and 3 at 2.70 Å)", "Te1": "3 Zr at 2.90 Å", "Te2": "6 Zr (3 at 2.92 and 3 at 3.00 Å)"}, "shortest_distances_of_other_pairs_Å": {"Zr–Zr": 3.7}, "lowest_mixture_of_other_formulas": [{"formula": "Zr2AsTe2", "space_group": "R-3m", "share_of_atoms": 0.455, "formation_energy_eV_per_atom": -1.193, "structure_is_by_analogy": true}, {"formula": "Zr2AsTe", "space_group": "P6_3/mmc", "share_of_atoms": 0.364, "formation_energy_eV_per_atom": -1.216, "structure_is_by_analogy": true}, {"formula": "ZrTe", "space_group": "P-6m2", "share_of_atoms": 0.182, "formation_energy_eV_per_atom": -1.074, "structure_is_from": "the Materials Project"}], "energy_above_that_mixture_meV_per_atom": 12}, "notes_on_the_results": {"notes": ["DFT reaches this structure both by itself and after a learned potential has taken the relaxation's first steps. No distortion of lower symmetry was looked for, except any that an order of spins or orbitals brings, so the crystal may be unstable against one.", "Through its 6 Te, Zr1 shares faces with 2 Zr, edges with 6 Zr, and corners with 12 Zr (Zr–Te–Zr 136°). Through its 3 As and 3 Te, Zr2 shares a face with 1 Zr, edges with 9 Zr, and corners with 9 Zr (Zr–As/Te–Zr 136 to 179°). Through its 3 As and 3 Te, Zr3 shares edges with 9 Zr, and corners with 3 Zr (Zr–As–Zr 179°).", "The strongest bonds, judged by their lengths, form layers, and the shortest contact between those is Te–Te at 3.96 Å.", "No lower state came from starting with parallel or opposed spins.", "Its electrons could fill whole bands, but these overlap the next by at least 0.74 eV."]}, "run_times": {"relaxation_and_ground_state": ["r²SCAN+rVV10 single point, 10 runs: from 7 s (11 atoms, 49 k-points, spin-polarised) to 77 s (22 atoms, 100 k-points, spin-polarised, light settings) on 4 vCPUs, summing to 3.9 min.", "r²SCAN+rVV10 single point, 3 runs (22 atoms, spin-polarised, light settings): from 18 s to 71 s (both of those: 100 k-points) on 16 vCPUs (AMD EPYC), summing to 2.1 min.", "r²SCAN+rVV10 relaxation, 2 runs (11 atoms): 10 s (338 k-points, 2 steps) and 14 s (196 k-points, 7 steps) on 16 vCPUs (Intel Xeon).", "r²SCAN+rVV10 relaxation (11 atoms, 49 k-points, 6 steps): 13 s on 4 vCPUs (Intel Xeon 6975P-C).", "r²SCAN+rVV10 single point with band energies, 3 runs (11 atoms, 200 k-points): from 14 s (bands at 19 k-points) to 54 s (bands at 34 k-points) on 4 vCPUs (Intel Xeon), summing to 1.9 min.", "r²SCAN+rVV10 single point with band energies (11 atoms, 200 k-points, bands at 269 k-points): 17 s on 16 vCPUs (AMD EPYC).", "r²SCAN+rVV10 single point with density of states (11 atoms, 100 k-points, 800-point k-mesh for the density of states): 15 s on 4 vCPUs (AMD EPYC 9R45).", "r²SCAN+rVV10+SOC single point with density of states (11 atoms, 100 k-points, 800-point k-mesh for the density of states): 28 s on 16 vCPUs (AMD EPYC).", "Together these used 78 vCPU-minutes."]}}